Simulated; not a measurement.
{"formula": "ScSb3Te6", "space_group": "R-3m", "property": "barrier to an ion's migration", "of": {"ion": "Te", "charge": -2, "mechanism": "vacancy", "path": "the easiest"}, "method": {"name": "HSE06 in a supercell, on paths from nudged elastic bands in the learned potential PET-MAD", "program": "The DFT code, with UPET 0.3.1 and ASE 3.30 for the paths", "known_error": "In our tests on 21 barriers of charged defects in insulators, nearly all of them vacancies, HSE06 missed the measured one by 0.16 eV on average and was too low in 17, where r²SCAN missed by 0.13 eV."}, "notes": ["The barrier is the least energy, above the lowest form of one isolated vacancy, at which the hops that were found join into an endless path. The energy to make the vacancy, its binding to other defects, and zero-point motion are left out.", "The potential's own figures come from structures that the learned potential PET-MAD relaxed and DFT didn't. The potential was trained on r²SCAN, and has no notion of charge.", "HSE06 samples the supercell's whole zone with a mesh of 4 k-points.", "An element's sites are numbered in the order in which the structure lists them.", "The search follows a limited number of forms and hops, and can miss a lower path.", "Fixed settings of the search for hops, unless a run says otherwise: BFGS relaxes the defect's forms to 0.015 eV/Å or for 150 steps, whichever comes first. Each hop is first relaxed halfway along, in up to 5 of the roomiest ways past the atoms in between. Only hops that may bear on a barrier, and a few more, get a band, by one of those ways. Another way gets one only if its middle lies below that band's top, so a lower way can be missed. A band starts with 5 to 9 images between its ends, and has springs of 1 eV/Å² and the improved tangent. FIRE moves it to 0.3 eV/Å or for 25 steps, and then, with its top image climbing and looser limits for the others, to 0.04 eV/Å or for 80 steps. A band that passes a resting place is split there. A top image that hasn't settled is then moved on its own, by BFGS. A hop is given up if its ends relax to other places, if over 0.12 eV/Å is left on its top image, or if an atom jumps over 2.2 Å between images. In a larger cell BFGS relaxes each form and saddle to 0.01 eV/Å or for 110 steps, with a saddle kept from moving along its band. Any band still running 120 minutes into the search is stopped, and so is any relaxation at 180 minutes.", "Fixed settings of DFT's correction of a hop: it takes up to 10 quasi-Newton steps, which start from the potential's force constants and move no atom over 0.2 Å. They end once the next is predicted to change the energy by under 0.02 eV, or 0.06 after the last that is allowed, and that change is added. A saddle whose first forces reach 0.15 eV/Å (rms) is also tested by a step off it, if any step is left. HSE06 takes its own such steps after the semilocal functional's, from that one's geometry and force constants wherever it has settled the cell.", "The values leave out spin–orbit coupling.", "The remaining notes are on the crystal's structure and ground state.", "Without spin–orbit coupling, a narrow gap in r²SCAN+rVV10 of a compound of Sb, Te, Hg or Tl can be too wide as well as too narrow."], "caution": "Some of these results are doubtful; see the notes after them.", "values": {"barrier_eV": 1.63, "path_crosses_the_crystal": "in the ab plane", "hops_calculated_in_DFT": [{"between": "Te2 and Te4", "length_Å": 4.02, "saddle_above_the_lowest_form_eV": 1.41}, {"between": "Te4 and Te4", "length_Å": 4.01, "direction": "along a", "saddle_above_the_lowest_form_eV": 1.63}, {"between": "Te2 and Te4", "length_Å": 4.25, "saddle_above_the_lowest_form_eV": 1.65}, {"between": "Te4 and Te4", "length_Å": 4.0, "saddle_above_the_lowest_form_eV": 2.16}], "energy_above_the_lowest_form_eV": {"Te2": 0.0, "Te1": 0.2}, "neighbours_of_the_moving_ion": {"at_the_limiting_saddle": "1 Sc at 2.74 Å and 2 Sb at 3.21 Å", "nearest_other_atom_there": "Te at 3.58 Å", "nearest_Sc_there_had_they_not_moved": "2.34 Å", "nearest_Sc_when_it_is_on_its_lattice_site": "1 at 2.93 Å"}, "by_the_learned_potential_alone": {"barrier_without_size_correction_eV": 1.7, "energies_along_the_limiting_hop_without_size_correction_eV": [0.73, 0.93, 1.28, 1.58, 1.7, 1.56, 1.26, 0.92, 0.74], "limiting_hop_bows_by_Å": 0.4}}, "structure": {"cell": {"a": 8.486, "c": 31.159}, "sites": [["Sc", "6c", 0, 0, 0.3897], ["Sb", "18h", 0.166, 0.834, 0.9348], ["Te", "3a", 0, 0, 0], ["Te", "6c", 0, 0, 0.2133], ["Te", "9e", 0.5, 0, 0], ["Te", "18h", 0.1575, 0.8425, 0.5524]], "relaxed_in": "r²SCAN+rVV10", "starting_structure": "an ordered model of a disordered alloy, made by putting other elements into a structure from the Materials Project or the Crystallography Open Database and relaxing it with the learned potential PET-OMat"}, "ground_state": {"method": "r²SCAN+rVV10", "program": "dft", "energy_above_hull_meV_per_atom": 8, "magnetic_order": "none"}, "notes_on_the_results": {"notes": ["The supercell has 80 atoms and repeats every 14.3 Å, with the crystal's lattice held. The vacancy is made by removing Te²⁻, against a uniform background charge, so no polaron goes with it. The lattice is r²SCAN+rVV10's, and HSE06's own could give another barrier. Nothing is added to HSE06 for the dispersion forces that the ground state's method has. The potential has no notion of charge, so its own energies may be those of another charge.", "As the potential relaxes it in this supercell, without DFT, the vacancy is lowest at Te1. It is 0.08 eV higher at Te2, 0.73 eV higher at Te4 and 1.05 eV higher at Te3.", "The potential's figures are counted from its own lowest form, which it puts 0.08 eV below the one that is lowest in HSE06.", "The barrier isn't corrected for the strain between the defect and its periodic copies, which is often worth 0.1 eV. The potential's correction, from a cell of 320 atoms (22.2 Å), wasn't applied, since the potential misses HSE06's energy for a form or saddle here by over 0.2 eV.", "For comparison, r²SCAN+rVV10 by the DFT code puts the limiting saddle 1.61 eV above the same form of the vacancy, in the same supercell, where HSE06 has 1.63.", "On the vacancy as r²SCAN+rVV10 had relaxed it, HSE06 found forces of 0.12 eV/Å (rms), and took 1 step, which moved atoms by up to 0.08 Å. On the saddle as r²SCAN+rVV10 had relaxed it, HSE06 found forces of 0.12 eV/Å (rms), and took 1 step, which moved atoms by up to 0.07 Å.", "Of 16 candidate hops, the potential has a finished band for 10. With no correction for the cell's size, it has the limiting hop's top at 1.70 eV. The lowest hops that this calculation left to the potential are one from Te1 to Te4, of 4.40 Å, with its top at 2.30 eV; one from Te4 to Te4, of 4.48 Å along a, at 2.36 eV; one from Te2 to Te1, of 6.16 Å, at 2.48 eV. Those with no finished band include one from Te3 to Te3, of 4.24 Å along a, whose roughly relaxed middle lies at 2.62 eV.", "To the potential this lattice is squeezed, with a mean pressure of 0.7 GPa, which can shift its own values.", "In the supercell the potential has 1.70 eV for the saddle that limits its own easiest path, and on the same structures, with no atom moved, a second potential, PET-OMat, has 1.33 eV."]}, "run_times": {"this_property": ["HSE06 single point (20 atoms, 4 k-points): 11 s on 16 vCPUs (AMD EPYC).", "HSE06 single point, 12 runs (79 atoms, 4 k-points, charged cell): 94 s to 3.1 min each on 32 vCPUs (AMD EPYC), summing to 25 min.", "r²SCAN+rVV10 single point (20 atoms, 4 k-points): 9 s on 4 vCPUs (AMD EPYC).", "r²SCAN+rVV10 single point, 16 runs (79 atoms, 4 k-points, charged cell): 17 to 39 s each on 16 vCPUs (AMD EPYC), summing to 7.2 min.", "The learned potential PET-MAD, relaxations and nudged elastic bands for a vacancy's hops, then single points of the smaller cell in PET-OMat (79 atoms, at least 10 paths, minima and saddles relaxed again with 319 atoms): 30 min on 16 vCPUs (AMD EPYC).", "The learned potential PET-MAD, finite-difference Hessian to precondition DFT's steps, 6 runs (79 atoms): 47 to 62 s each on 4 vCPUs (AMD EPYC), summing to 5.8 min.", "Together these used 24 vCPU-hours."]}}